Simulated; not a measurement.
{"formula": "Sr2Zn3In5", "space_group": "Ibam", "property": "orbital make-up of the electronic states", "method": {"name": "r²SCAN, with Löwdin's projections of the states", "program": "our DFT code", "known_error": "In our tests on 61 crystals, our DFT code and VASP agreed within 0.05 eV on a centre and 1 point on a share nine times in ten, but another choice of orbitals often changes a share by 10 to 60% of itself, and typically moves a centre by 0.1 eV, or by 0.3 for an early metal's d and 0.7 for a metal's p."}, "notes": ["Our DFT code projects the states on free atoms' orbitals, made orthogonal by Löwdin's method, and our own script averages over energy, so counts and shares are approximate.", "A shell's centre is the mean energy of the middle 80% of its filled states, over all its element's atoms, and its marks are the means around their 10% and 90% points. Its count includes its share of the bonds, so a formally empty shell has one too.", "In our tests against measurement (in arXiv:1505.05245 and arXiv:2007.11150), r²SCAN put the d states of Zn and Cd 1.6 to 3.2 eV too high.", "Energies are from the Fermi level, and states are counted down to −17 eV. A shell may have gaps between its marks, so its centre is a mean and needn't be a level. Weight in a distant band can pull a mark far out, and the centre too.", "Densities of states are of both spins, and are converged to about 5%, except beside narrow peaks and in dips. Those at the Fermi level are averaged over about 0.1 eV, so beside a steep edge they take in its tail.", "The rest of the states lies in shells that aren't named, such as most elements' outer s, or in no orbital, as between the atoms. Most metals' empty p shells aren't projected on, so their neighbours' counts and shares take in part of that weight.", "The empty d shell of Sr is projected on for the shares, and not for the counts.", "The d shell of Sr is wide enough to take in part of the neighbours' states, so its weight at the Fermi level can be too high.", "These states are calculated without spin–orbit coupling, which would split In 5p."], "structure": {"cell": {"a": 11.846, "b": 12.974, "c": 6.463}, "sites": [["Sr", "8j", 0.2502, 0.128, 0], ["Zn", "4a", 0, 0, 0.25], ["Zn", "8j", 0.1375, 0.3774, 0], ["In", "4b", 0.5, 0, 0.25], ["In", "8g", 0, 0.2546, 0.25], ["In", "8j", 0.1403, 0.8851, 0]], "relaxed_in": "r²SCAN", "starting_structure": "a calculated one from the Alexandria database"}, "values": {"filled_shells": {"Zn 3d": {"electrons_per_atom": 10.0, "centre_eV": -7.52, "lower_mark_eV": -7.7, "upper_mark_eV": -7.3}, "In 5s": {"electrons_per_atom": 1.3, "centre_eV": -5.63, "lower_mark_eV": -8.6, "upper_mark_eV": -1.9}, "In 5p": {"electrons_per_atom": 2.8, "centre_eV": -2.62, "lower_mark_eV": -6.8, "upper_mark_eV": -0.5}}, "states_at_the_fermi_level_per_eV_per_atom": 0.32, "mean_states_per_eV_per_atom_in_ranges_from_the_fermi_level": {"−1.5 to 0 eV": 0.45, "−0.3 to 0 eV": 0.35, "0 to 0.3 eV": 0.31, "0 to 1.5 eV": 0.25}, "shares_at_the_fermi_level_percent": {"In 5p": 59, "Sr 4d": 21, "In 5s": 7, "Zn 3d": 1, "the rest": 12}, "states_at_the_fermi_level_per_eV_per_atom_of_its_element": {"Sr 4d": 0.34, "Zn 3d": 0.009, "In 5s": 0.044, "In 5p": 0.37}}, "ground_state": {"method": "r²SCAN", "program": "our DFT code", "energy_above_hull_meV_per_atom": 23, "magnetic_order": "none"}, "notes_on_the_results": {"notes": ["Within 1.5 eV of the Fermi level the density of states, per eV and atom and averaged over about 0.1 eV, is highest (0.60) at −1.40 eV. Within 1.5 eV of the Fermi level it is lowest (0.18) at +0.75 eV."]}, "run_times": {"this_property": ["Our DFT code, r²SCAN single point with density of states, 2 runs (20 atoms, 6×6×6 k-mesh, 12×12×12 k-mesh for the density of states): 2.6 to 2.7 min each on 16 vCPUs (AMD EPYC).", "Of these, the runs added for the analysis of the shells (methods run: r²SCAN) used 43 vCPU-minutes.", "Of these, the runs added for the analysis of the Fermi level (methods run: r²SCAN) used 41 vCPU-minutes.", "A calculation may also rest on runs that weren't added for it."]}}